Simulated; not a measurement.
{"title": "Diffusion of N through RuO₂, as an interstitial", "series": ["Light impurities in RuO₂, between the sites", "N in conducting borides, oxides and phosphides, between the sites"], "method": "Plane-wave PAW DFT in VASP 6.6.1, in a neutral periodic cell of the ideal crystal, of fixed size, with no spin–orbit coupling. The supercells have no spin, though PBEsol tested the guest's main structures for a moment. The learned potentials PET-MAD-S 1.6 and PET-OMat-S 1.0 proposed structures and shaped the optimiser's steps, and give none of the values. r²SCAN relaxed them with quicker settings: a coarse 2×2×2 k-mesh, a smearing of 0.2 eV, a cutoff of 400 eV, and softer PAW datasets, some with fewer semicore shells. Those also gave the guest's force constants, by central differences with the host held still. Its final energies are single points at 500 eV, with the recommended or harder datasets, on a 5×5×5 mesh in the coarse mesh's density (Harris's energy), extrapolated from a smearing of 0.1 eV to none. For those each structure was given any symmetry that it had within 0.1 Å, and stretched to those datasets' lattice, which was relaxed at 800 eV. r²SCAN+rVV10, PBEsol and RPBE gave single points at those structures on the coarse mesh, stretched to each one's own lattice (for r²SCAN+rVV10 only to first order, by the pressure), and take r²SCAN's correction for the mesh and its force constants. Each relaxed its own gases and elements.", "search": "Between them the potentials found 38 forms and tried 174 paths. r²SCAN's runs on those that could matter numbered 34 for single points, 3 for relaxations and 3 for searches for saddles. Each new saddle that converged was followed down to its ends. Twenty random cases were searched again, harder and from another seed but with the same potentials. They gave no path that was over 0.02 eV (1%) lower. The guest may push out a host atom that stays near, but the crystal has no other defect. In a real film, grain boundaries are often much faster than the lattice.", "definitions": "A migration barrier is the highest saddle of the lowest path found on which the guest can travel without end in those directions, over its lowest form. Directions are on the conventional cell's three axes. The diffusivity is a lone interstitial's, from harmonic transition-state theory for each hop found, summed over the crystal's network of them. It counts only the guest's own vibrations, and leaves out the host's, tunnelling, recrossing, expansion, melting and changes of phase. The theory fails where a barrier is under a few kT, and an error of 0.1 eV is 0.75 decades at 400 °C. The activation energy and D₀ are those of the tangent to ln D against 1/kT. The permeability is the interstitials' steady flux times a film's thickness, with 1 bar of each named gas on one side and no guest on the other. It assumes a dilute solution, surfaces in equilibrium with the gases, and that no compound of the guest forms, so under a reactive gas it's only a coefficient, to be scaled down to the guest's real activity. A relaxation volume is the defect's swelling of the crystal at a fixed shape: the rise in the cell's pressure times its volume, over the bulk modulus for an even scaling of the perfect crystal. A free crystal's can differ much where the crystal is anisotropic or its atoms shift under pressure, and a small one even in sign. The strain energy is roughly what the even swelling would release, and hasn't been taken off.", "known_errors": "The main method was set against measurements of B, C, N or O in compounds: 1 of its activation energies was off by 8% (0.17 eV too high). That had too few cases for a verdict. Any other quantity here is unchecked. In tests, a still finer mesh moved barriers by up to 0.04 eV (3%) in eight cases, harder datasets at 600 eV by up to 0.01 eV (1%) in six, and a self-consistent density by as much in five. The fine mesh's own correction can be 0.2 eV (about 10%), so the path that the coarse one chose may not be quite the lowest. The cell's size wasn't tested. Relaxation volumes come from the coarse mesh, and were up to 12% off for five interstitials, and probably about 20% for copper's vacancy, though one doubtful test gave 50%. A hop that seemed to lie well under the highest had only one single point, which can miss its top.", "doubts": ["In tests with spin in another program, r²SCAN gave this crystal moments, alone or around a vacancy, which are probably an error of that functional. These runs leave them out."], "host": {"name": "RuO₂", "structure": "rutile", "space_group": "P4_2/mnm (136)", "r²SCAN lattice constants, Å": [4.482, 4.482, 3.11], "r²SCAN bulk modulus, under a uniform stretch with no relaxation, GPa": 290, "supercell": "144 sites, about 13 Å or more from their images", "formation energy, eV per atom": {"r²SCAN": -1.17, "r²SCAN+rVV10": -1.22, "PBEsol": -1.11, "RPBE": -0.84}, "r²SCAN mean Bader charges, e": {"Ru": 1.82, "O": -0.91}}, "traps": "In r²SCAN, the O vacancy binds this guest by 5.44 eV. In r²SCAN, the Ru vacancy binds this guest by 2.75 eV. That vacancy isn't a plain one: with the guest a host atom takes another element's site. With vacancies in equilibrium, r²SCAN has at most about 10^-10 of the guests as interstitials at 400 °C. So a measured diffusivity would be that much lower, unless the guest moves faster with vacancies, which wasn't calculated. Such traps lower the effective diffusivity, but not the steady permeation by interstitials.", "values": {"migration barrier in all three dimensions, eV": {"static": {"r²SCAN": 1.38, "r²SCAN+rVV10": 1.37, "PBEsol": 1.3, "RPBE": 1.29}, "with zero-point energies": {"r²SCAN": 1.34, "r²SCAN+rVV10": 1.33, "PBEsol": 1.26, "RPBE": 1.25}}, "agreement": "r²SCAN, r²SCAN+rVV10, PBEsol and RPBE put the lowest static barrier from 1.29 to 1.38 eV, a spread of 7% of r²SCAN's value.", "diffusivity": {"log₁₀ D, with D in m²/s": {"100 °C": {"r²SCAN": -24.9, "r²SCAN+rVV10": -24.8, "PBEsol": -23.8, "RPBE": -23.7}, "400 °C": {"r²SCAN": -16.7, "r²SCAN+rVV10": -16.6, "PBEsol": -16.1, "RPBE": -16.1}, "800 °C": {"r²SCAN": -12.9, "r²SCAN+rVV10": -12.8, "PBEsol": -12.5, "RPBE": -12.5}}, "activation energy at 400 °C, eV": {"r²SCAN": 1.37, "r²SCAN+rVV10": 1.36, "PBEsol": 1.29, "RPBE": 1.28}, "log₁₀ D₀ at 400 °C, with D₀ in m²/s": {"r²SCAN": -6.5, "r²SCAN+rVV10": -6.5, "PBEsol": -6.5, "RPBE": -6.5}}, "log₁₀ of the permeability, in atoms m⁻¹ s⁻¹": {"under N₂": {"100 °C": {"r²SCAN": -53.4, "r²SCAN+rVV10": -51.3, "PBEsol": -47.7, "RPBE": -55.0}, "400 °C": {"r²SCAN": -21.4, "r²SCAN+rVV10": -20.2, "PBEsol": -18.2, "RPBE": -22.3}, "800 °C": {"r²SCAN": -6.5, "r²SCAN+rVV10": -5.7, "PBEsol": -4.5, "RPBE": -7.0}}, "under NH₃ and H₂": {"100 °C": {"r²SCAN": -56.7, "r²SCAN+rVV10": -54.6, "PBEsol": -54.2, "RPBE": -56.1}, "400 °C": {"r²SCAN": -20.7, "r²SCAN+rVV10": -19.5, "PBEsol": -19.3, "RPBE": -20.3}, "800 °C": {"r²SCAN": -3.7, "r²SCAN+rVV10": -3.0, "PBEsol": -2.9, "RPBE": -3.5}}}}, "the lowest form, in r²SCAN": {"form": "The guest is on a site of O, 0.33 Å from its centre. An atom of O (1.3 Å from the guest) lies off the sites, or shares one.", "guest's nearest atoms' distances, Å": {"O": [1.3]}, "guest's Bader charge, e": -0.24, "guest's Bader volume, Å³": 8.2, "quanta of the guest's vibrations, meV": [37, 67, 117], "relaxation volume, Å³": 5.6, "strain energy of the fixed cell, eV": 0.02, "atoms around the guest (x y z from it, Å)": "O -0.64 -0.94 -0.64; Ru -1.02 0.82 1.40; Ru 1.25 -1.61 -0.27; Ru -1.04 0.69 -1.83; O -1.90 1.60 -0.22; O 0.34 2.17 1.35; O 2.12 -0.71 1.34; O 0.34 2.10 -1.80; O 0.33 -2.44 1.32; O -2.39 -0.61 1.33; O 2.08 -0.69 -1.82; O -0.15 -0.12 2.91; O 2.55 1.57 -0.24; O -2.55 -0.58 -1.86; Ru 1.21 2.98 -0.23; O 0.46 -2.61 -1.87; O -0.16 -0.21 -3.36; Ru 1.19 -1.54 2.87"}, "the highest saddle for travel in all three dimensions, in r²SCAN": {"on a hop in which": "the guest moves 1.42 Å", "form": "The guest lies 1.28 Å from the nearest site, which is one of O.", "guest's nearest atoms' distances, Å": {"O": [1.73, 1.77], "Ru": [1.87, 2.08]}, "guest's Bader charge, e": -0.23, "guest's Bader volume, Å³": 8.1, "quanta of the guest's vibrations across the path, meV": [59, 81], "relaxation volume, Å³": 5.5, "strain energy of the fixed cell, eV": 0.02, "atoms around the guest (x y z from it, Å)": "O -1.25 0.73 0.94; O 1.41 0.56 -0.89; Ru -0.33 1.68 -0.75; Ru 1.83 -0.56 0.82; O 0.57 -2.12 0.86; O -1.75 -1.56 -0.72; O 1.02 0.30 2.44; O -1.22 0.75 -2.31; O 0.52 2.53 0.85; Ru -2.65 -0.70 0.85; Ru -0.35 1.68 2.44; Ru -0.33 -2.90 -0.72; O 0.55 -1.96 -2.26; Ru 1.97 -0.63 -2.35; O 2.76 -1.48 -0.72; O -1.71 -1.54 2.39; O 0.51 2.54 -2.31; O 3.28 0.77 0.84; Ru -2.58 -0.64 -2.27"}, "path": {"about": "These hops can be repeated without end, with any steps between forms that differ by under 0.35 Å, which are taken to have no barrier and aren't listed. Energies here are r²SCAN's with the quicker settings, which can be 0.1 eV or more off, over form A, which is the lowest. A form with no energy wasn't fully relaxed in DFT, and its shape may be a learned potential's.", "forms": {"A": {"energy, eV": 0.0, "form": "The guest is on a site of O, 0.33 Å from its centre. An atom of O (1.3 Å from the guest) lies off the sites, or shares one.", "guest's nearest atoms' distances, Å": {"O": [1.3]}}, "B": {"energy, eV": 0.18, "form": "The guest is on a site of O, 0.6 Å from its centre. Site with no atom of its own within 0.7 Å: O (0.6 Å from the guest). An atom of O (1.3 Å from the guest) lies off the sites, or shares one.", "guest's nearest atoms' distances, Å": {"O": [1.32]}}, "C": {"energy, eV": null, "form": "The guest lies 0.88 Å from the nearest site, which is one of O. Site with no atom of its own within 0.7 Å: O (0.9 Å from the guest). An atom of O (1.3 Å from the guest) lies off the sites, or shares one.", "guest's nearest atoms' distances, Å": {"O": [1.32]}}}, "hops": [{"from": "A", "to": "B", "top, eV": null, "note": "No saddle was shown to join these forms. The path is a learned potential's or a straight one, which DFT checked only by single points."}, {"from": "B", "to": "C", "top, eV": null, "note": "No saddle was shown to join these forms. The path is a learned potential's or a straight one, which DFT checked only by single points."}, {"from": "C", "to": "C", "in which": "the guest moves 1.42 Å", "top, eV": 1.36}, {"from": "C", "to": "B", "top, eV": null, "note": "No saddle was shown to join these forms. The path is a learned potential's or a straight one, which DFT checked only by single points."}, {"from": "B", "to": "A", "top, eV": null, "note": "No saddle was shown to join these forms. The path is a learned potential's or a straight one, which DFT checked only by single points."}]}, "run_times": ["a perfect crystal, relaxed in r²SCAN in VASP, 3 runs (2 to 6 atoms): 171 to 613 s each on 32 vCPUs (AMD EPYC).", "a perfect crystal, relaxed in PBEsol in VASP, 2 runs (2 to 6 atoms): 61 to 317 s each on 32 vCPUs (AMD EPYC).", "a perfect crystal, relaxed in RPBE in VASP, 2 runs (2 to 6 atoms): 104 to 444 s each on 32 vCPUs (AMD EPYC).", "a perfect crystal, relaxed in r²SCAN+rVV10 in VASP, 2 runs (2 to 6 atoms): 169 to 562 s each on 32 vCPUs (AMD EPYC, Intel Xeon).", "a reference gas, relaxed in r²SCAN in VASP, with its vibrations, 4 runs (2 to 4 atoms): 197 to 542 s each on 16 vCPUs (AMD EPYC).", "a reference gas, relaxed in PBEsol in VASP, with its vibrations, 4 runs (2 to 4 atoms): 131 to 297 s each on 16 vCPUs (AMD EPYC).", "a reference gas, relaxed in RPBE in VASP, with its vibrations, 4 runs (2 to 4 atoms): 90 to 297 s each on 16 vCPUs (AMD EPYC).", "a reference gas, relaxed in r²SCAN+rVV10 in VASP, with its vibrations, 4 runs (2 to 4 atoms): 550 to 1,448 s each on 16 vCPUs (AMD EPYC).", "single points in r²SCAN and r²SCAN+rVV10 in VASP, with Bader charges by critic2, and r²SCAN's levels on the fine mesh, 3 runs (144 to 145 atoms): 7,766 to 20,414 s each on 32 vCPUs (AMD EPYC).", "a PBEsol single point in VASP, on the coarse mesh, 3 runs (144 to 145 atoms): 1,091 to 1,625 s each on 16 vCPUs (AMD EPYC, Intel Xeon).", "a RPBE single point in VASP, on the coarse mesh, 3 runs (144 to 145 atoms): 1,755 to 2,262 s each on 16 vCPUs (AMD EPYC, Intel Xeon).", "a search for forms and paths with the learned potential PET-MAD-S 1.6, which only proposes structures (145 atoms): 3,470 s on 8 vCPUs (Intel Xeon).", "a search for forms and paths with the learned potential PET-OMat-S 1.0, which only proposes structures (145 atoms): 6,795 s on 8 vCPUs (Intel Xeon).", "the choice of the next runs, with any further paths from the learned potential PET-MAD-S 1.6, 5 runs: 2 to 4 s each on 4 vCPUs (AMD EPYC, Intel Xeon).", "a r²SCAN single point in VASP, to screen a proposed structure, 34 runs (145 atoms): 717 to 3,326 s each on 16 vCPUs (AMD EPYC, Intel Xeon).", "a r²SCAN relaxation in VASP, with the guest's force constants, 3 runs (145 atoms): 2,477 to 7,281 s each on 32 vCPUs (AMD EPYC, Intel Xeon).", "a r²SCAN search for a saddle in VASP, with the guest's force constants and a descent to its ends, 2 runs (145 atoms): 4,496 to 8,383 s each on 32 vCPUs (AMD EPYC, Intel Xeon).", "a r²SCAN search for a saddle in VASP, from an elastic band, with the guest's force constants and a descent to its ends (145 atoms): 7,857 s on 32 vCPUs (Intel Xeon).", "PBEsol single points in VASP, with and without spin, 2 runs (145 atoms): 2,586 to 4,016 s each on 16 vCPUs (AMD EPYC, Intel Xeon)."]}